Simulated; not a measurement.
{"series": "The Si adatom on FeSi2 (α phase, with no vacancies)", "what_changes": "the face", "about": "These values are gathered from the members' own records, and the series may have further members that aren't given here. A pair of members is compared in the methods that have both. The methods disagree on it if two put it in opposite orders, each by more than any stated margin, and it's otherwise too close to tell if one is within that margin. Signs are counted likewise. A percentage is null where the mean size is within the margin. Agreement between methods doesn't show that they're right.", "quantities": [{"quantity": "its migration barrier in the easiest direction, in eV", "methods_and_checks": ["Plane-wave DFT, on the structures of each member's meta-GGA, which began from a learned potential's search. PBEsol and RPBE are single points. A migration barrier is the highest saddle of the lowest route found on which the defect advances without end, over the lowest form that has the same atoms, which needn't lie on that route. The faces are bare and relaxed, and are ideal cuts unless a note says otherwise. A plane's energy here is the mean of an ideal cut's two sides, so a single face of another plane can be lower. This method missed its lab check. The main method differed from 11 measured barriers of a metal's own adatom, on faces of Al, Cu, Ir, Rh and W, by 22% on average (9 too high), and gave no value for 1 more. Our limit for passing is 20%. Vacancies, formation energies and compounds' faces are unchecked."], "members": [{"member": "(100), in a rearranged cut"}, {"member": "(101)"}]}, {"quantity": "its activation energy in the easiest direction, with its effective formation from the bulk at the exact composition, in eV", "methods_and_checks": ["Plane-wave DFT, on the structures of each member's meta-GGA, which began from a learned potential's search. PBEsol and RPBE are single points. A migration barrier is the highest saddle of the lowest route found on which the defect advances without end, over the lowest form that has the same atoms, which needn't lie on that route. The faces are bare and relaxed, and are ideal cuts unless a note says otherwise. A plane's energy here is the mean of an ideal cut's two sides, so a single face of another plane can be lower. This method missed its lab check. The main method differed from 11 measured barriers of a metal's own adatom, on faces of Al, Cu, Ir, Rh and W, by 22% on average (9 too high), and gave no value for 1 more. Our limit for passing is 20%. Vacancies, formation energies and compounds' faces are unchecked."], "members": [{"member": "(100), in a rearranged cut"}, {"member": "(101)"}]}]}